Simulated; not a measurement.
{"formula": "MnFe2Se4", "space_group": "C2/m", "property": "band gap", "method": {"name": "HSE06, without phonons or spin–orbit coupling", "program": "dft", "known_error": "In our tests on 44 magnetic insulators of 3d metals, HSE06 missed the measured gap, mostly an edge of absorption, by 0.7 eV on average, and was usually too wide."}, "notes": ["Whether the gap is direct is judged in the zone of the magnetic cell, which is twice as large as the crystal's primitive cell and folds its bands.", "HSE06 can open a false gap in a magnetic chalcogenide, pnictide or intermetallic compound of V, Cr, Fe, Co or Ni that is really a metal, or make a real gap far too wide: in one of our tests three times the measured one.", "The remaining notes are on the crystal's structure and ground state.", "r²SCAN can give a metal moments that are too large, or that the real one lacks, and can choose the wrong order."], "caution": "The crystal's structure or ground state is in some doubt; see the notes after the results.", "values": {"band_gap_eV": 0.65, "gap_type": "direct", "least_direct_gap_eV": 0.65}, "structure": {"cell": {"a": 13.707, "b": 3.466, "c": 7.02, "beta": 116.25}, "sites": [["Mn", "2a", 0, 0, 0], ["Fe", "4i", 0.2302, 0, 0.157], ["Se", "4i", 0.127, 0, 0.7799], ["Se", "4i", 0.3703, 0, 0.7329]], "relaxed_in": "r²SCAN", "starting_structure": "a calculated one from the Alexandria database"}, "ground_state": {"method": "r²SCAN", "program": "dft", "energy_above_hull_meV_per_atom": 81, "band_gap_eV": 0.0, "magnetic_order": "antiferromagnetic"}, "notes_on_the_results": {"notes": ["The structure was relaxed as a metal's, since r²SCAN leaves it no gap.", "The remaining notes are on the crystal's structure and ground state.", "The ground state's bands, in r²SCAN, touch or overlap only slightly, and that functional can close a real gap."]}, "run_times": {"this_property": ["HSE06 single point with band energies, 2 runs (14 atoms, 56 k-points, spin-polarised): 2.1 min (bands at 5 k-points) and 3.3 min (bands at 10 k-points) on 16 vCPUs (Intel Xeon).", "HSE06 single point with band energies (14 atoms, 56 k-points, bands at 10 k-points, spin-polarised): 86 s on 32 vCPUs (Intel Xeon).", "PBEsol+U single point, 2 runs (14 atoms, 15 k-points, spin-polarised): 13 to 15 s each on 4 vCPUs (Intel Xeon).", "PBEsol+U search for the lowest filling of the orbitals (14 atoms, 15 k-points, spin-polarised, light settings): 26 s on 4 vCPUs (Intel Xeon).", "Together these used 2.3 vCPU-hours."]}}